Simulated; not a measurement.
{"formula": "VRuIr6", "space_group": "P4/mmm", "property": "Bader charges", "method": {"name": "r²SCAN, with Bader's analysis of the density", "program": "our DFT code", "known_error": "In our tests on over 100 crystals, our DFT code's and VASP's mean charges of an element differed by 0.01 e in the median, and by about 0.3 e at most, in perchlorates, where our DFT code's match a calculation with all the electrons."}, "notes": ["A Bader charge is not an oxidation state: in a salt it's usually smaller, and in an alloy it also counts how the atoms share the space.", "Our own script averages the atoms' charges, and gives any maximum of the density on a bond between two like atoms of a non-metal or metalloid to those atoms.", "Electrons between the atoms, as in an electride, count as an atom's unless the density has a maximum there.", "The values leave out spin–orbit coupling."], "values": {"mean_charges_e": {"V": 1.38, "Ru": 0.38, "Ir": -0.29}, "mean_basin_volumes_Å3": {"V": 8.5, "Ru": 12.4, "Ir": 15.1}}, "structure": {"cell": {"a": 5.402, "c": 3.82}, "sites": [["V", "1a", 0, 0, 0], ["Ru", "1c", 0.5, 0.5, 0], ["Ir", "2f", 0, 0.5, 0], ["Ir", "4k", 0.2489, 0.2489, 0.5]], "relaxed_in": "r²SCAN", "starting_structure": "a calculated one from the Alexandria database"}, "ground_state": {"method": "r²SCAN", "program": "our DFT code", "energy_above_hull_meV_per_atom": 46, "magnetic_order": "none"}, "run_times": {"this_property": ["Our DFT code, r²SCAN single point with Bader charges (8 atoms, 784 k-points): 29 s on 4 vCPUs (AMD EPYC)."]}}